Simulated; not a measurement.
{"formula": "Ca2EuRuO6", "space_group": "Pc", "property": "Bader charges", "method": {"name": "r²SCAN, with Bader's analysis of the density", "program": "our DFT code", "known_error": "In our tests on over 100 crystals, our DFT code's and VASP's mean charges of an element differed by 0.01 e in the median, and by about 0.3 e at most, in perchlorates, where our DFT code's match a calculation with all the electrons."}, "notes": ["Sites are numbered by element in the order of the structure's list, and are given only where an element's atoms differ by 0.05 e or more.", "A Bader charge is not an oxidation state: in a salt it's usually smaller, and in an alloy it also counts how the atoms share the space.", "Our own script averages the atoms' charges, and gives any maximum of the density on a bond between two like atoms of a non-metal or metalloid to those atoms.", "The remaining notes are on the crystal's structure and ground state.", "r²SCAN puts Eu's filled 4f levels too high, which narrows the gap of a compound of divalent Eu or closes it, and its volume can be 5% too small. It also binds trivalent Eu too weakly, by about 0.6 eV for each Eu atom beyond its usual error, in our test against measurement.", "Beside the open 4f shell of trivalent Ce, Eu or Yb, the gap in r²SCAN usually opens at the 4f levels, and was 4 to 8 times too narrow in our tests on five oxides.", "r²SCAN can choose the wrong magnetic order, or give one to a crystal that really has none."], "caution": "The crystal's structure or ground state is in some doubt; see the notes after the results.", "values": {"mean_charges_e": {"Ca": 1.58, "Eu": 2.04, "Ru": 2.15, "O": -1.22}, "charges_of_unlike_sites_e": {"Ca1": 1.6, "Ca2": 1.55}, "mean_basin_volumes_Å3": {"Ca": 11.4, "Eu": 15.4, "Ru": 9.7, "O": 13.5}}, "structure": {"cell": {"a": 5.521, "b": 5.844, "c": 9.726, "beta": 124.91}, "sites": [["Ca", "2a", 0, 0.19, 0], ["Ca", "2a", 0.2637, 0.2452, 0.7455], ["Eu", "2a", 0.5224, 0.3136, 0.4853], ["Ru", "2a", 0.766, 0.248, 0.2461], ["O", "2a", 0.0037, 0.4278, 0.1977], ["O", "2a", 0.1142, 0.193, 0.4748], ["O", "2a", 0.4217, 0.3063, 0.0198], ["O", "2a", 0.5316, 0.0732, 0.3012], ["O", "2a", 0.6634, 0.4765, 0.8195], ["O", "2a", 0.8589, 0.0322, 0.6746]], "relaxed_in": "r²SCAN", "starting_structure": "a guess, made by putting other elements into another crystal's structure, and relaxing or resizing it with learned potentials"}, "ground_state": {"method": "r²SCAN", "program": "our DFT code", "energy_above_hull_meV_per_atom": 2, "magnetic_order": "antiferromagnetic"}, "notes_on_the_results": {"notes": ["The remaining notes are on the crystal's structure and ground state.", "Its Eu has a moment of about 6 μB, which marks it as trivalent, or nearly so. The real trivalent ion has no moment in its ground state, since its orbital moment, which is left out here, cancels its spin. r²SCAN also puts its one empty majority-spin 4f level at or just above the Fermi level, which closes any real gap or makes it far too narrow.", "The ground state leaves out spin–orbit coupling, which is strong on Ru, and can change or remove the moments, and with them the order and any gap."]}, "run_times": {"this_property": ["Our DFT code, r²SCAN single point with Bader charges (40 atoms, 80 k-points, spin-polarised): 3.1 min on 16 vCPUs (AMD EPYC)."]}}